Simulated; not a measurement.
{"material": "amorphous Hf₀.₈Al₀.₂O₁.₁₆N₀.₅ on 4H-SiC", "family": "amorphous insulators on GaN and silicon carbide", "design": {"channel": "4H-SiC", "host": "Hf", "guest": "Al", "share": 0.2, "nitrogen": 0.3}, "what": "one periodic stack of amorphous Hf₀.₈Al₀.₂O₁.₁₆N₀.₅ and 4H-SiC(0001), with two interfaces", "formula": "Al8Hf30C120H24N22O51Si120", "method": "Quenched from the melt with the learned potential PET-MAD, and partly relaxed in r²SCAN with the channel's inner planes held. The barriers use this stack's line-up, HSE06 edges for the channel, and dielectric-dependent PBE0 edges for the vibrating glass. The channel is two mirrored halves, whose backs are capped with hydrogen and face each other across a gap.", "check_against_measurements": {"summary": "Barriers for holes were compared with 18 photoemission values from three groups, mostly of simple oxides on GaN. A change of insulator within one group's values was 0.63 eV off, against 1.03 eV for predicting no change, but among the metal oxides alone it was hardly better than predicting no change. Barriers for electrons failed the same check (1.6 eV off, no better than no change), and oxynitrides, the interface's own dipole and the other properties are unchecked.", "properties": {"barrier for holes": {"bar": "missed, with an error in a change of 0.63 eV, where 0.5 was allowed and predicting no change gives 1.03", "least_change_taken_as_resolved": "0.65 eV"}}, "failed": {"barrier for electrons": "an error in a change of 1.63 eV, against a bar of 0.50 and 1.60 for predicting no change"}}, "known_limit": "Against 12 measured cases on GaN and SiC, ten of this method's conduction edges were within about 0.8 eV, as often high as low. MgO's was about 3 eV too low, and that of an oxide of Al and Ti 1.5 eV too high. So a change in the barrier for electrons between insulators was no better than predicting none.", "caveats": ["By our own rule, a cell is partly crystallised if its cations' strongest Bragg peak is over half a perfect crystal's. Glassy ones have 0.15 to 0.4 of it, and some lie between.", "The hybrid's gaps of these glasses can miss those of real films by about 2 eV either way. Silica's is 9.9 eV against a measured 8.9 (Afanas'ev and Stesmans, 2000), and MgO's barriers on GaN are 2.3 eV for holes and 0.1 for electrons, against a measured 1.2 and 2.8 (Supardan and colleagues, 2019)."], "against_photoemission": "This very pair wasn't compared. In the check's HfO₂ on 4H-SiC, the insulator's conduction edge over the channel's valence edge is 0.23 eV above one group's measured value, and the barrier for holes is 0.57 eV above one group's measured value. Nitrogen moves the valence edge, and this design may miss by another amount.", "quench_ps": 13.8, "partly_crystallised": false, "strongest_bragg_peak_of_the_cations": 0.266, "barriers_ev": {"electrons": -0.112, "holes": 1.296}, "r2scan_gap_at_one_k_point_ev": 2.677, "largest_force_left_ev_angstrom": 0.102, "structure_from_learned_potential": {"lattice_angstrom": [[9.228, 5.328, 0.0], [-9.228, 5.328, 0.0], [0.0, 0.0, 43.499]], "sites_fractional": [["Si", 0.9926, 0.4976, 0.6297], ["Si", 0.1593, 0.8261, 0.6316], ["Si", 0.9954, 0.9958, 0.6306], ["Si", 0.158, 0.3289, 0.629], ["Si", 0.3288, 0.6645, 0.6304], ["Si", 0.3295, 0.1649, 0.6297], ["Si", 0.4955, 0.4972, 0.6293], ["Si", 0.6619, 0.8301, 0.6291], ["Si", 0.4951, 0.9968, 0.6304], ["Si", 0.6601, 0.3287, 0.6306], ["Si", 0.8266, 0.6625, 0.6302], ["Si", 0.831, 0.1641, 0.6297], ["C", 0.1621, 0.6634, 0.6156], ["C", 0.3274, 0.9964, 0.6165], ["C", 0.1618, 0.163, 0.6159], ["C", 0.3274, 0.4965, 0.6159], ["C", 0.4963, 0.8311, 0.6155], ["C", 0.4952, 0.3303, 0.6153], ["C", 0.6622, 0.6644, 0.6156], ["C", 0.8303, 0.9972, 0.6156], ["C", 0.6637, 0.1634, 0.616], ["C", 0.8259, 0.4968, 0.6156], ["C", 0.995, 0.8297, 0.6163], ["C", 0.9943, 0.3311, 0.6155], ["Si", 0.166, 0.6665, 0.5724], ["Si", 0.3322, 0.9992, 0.5726], ["Si", 0.1659, 0.1658, 0.5721], ["Si", 0.3321, 0.4994, 0.5722], ["Si", 0.4993, 0.833, 0.5722], ["Si", 0.4992, 0.3326, 0.572], ["Si", 0.6662, 0.6663, 0.572], ["Si", 0.8329, 0.9995, 0.5721], ["Si", 0.6663, 0.1661, 0.5724], ["Si", 0.8318, 0.4995, 0.5722], ["Si", 0.9994, 0.8327, 0.5725], ["Si", 0.999, 0.3332, 0.572], ["C", 0.1667, 0.5, 0.5578], ["C", 0.3333, 0.8333, 0.5578], ["C", 0.1667, 1.0, 0.5578], ["C", 0.3333, 0.3333, 0.5578], ["C", 0.5, 0.6667, 0.5578], ["C", 0.5, 0.1667, 0.5578], ["C", 0.6667, 0.5, 0.5578], ["C", 0.8333, 0.8333, 0.5578], ["C", 0.6667, 1.0, 0.5578], ["C", 0.8333, 0.3333, 0.5578], ["C", 0.0, 0.6667, 0.5578], ["C", 0.0, 0.1667, 0.5578], ["Si", 0.1667, 0.5, 0.5142], ["Si", 0.3333, 0.8333, 0.5142], ["Si", 0.1667, 1.0, 0.5142], ["Si", 0.3333, 0.3333, 0.5142], ["Si", 0.5, 0.6667, 0.5142], ["Si", 0.5, 0.1667, 0.5142], ["Si", 0.6667, 0.5, 0.5142], ["Si", 0.8333, 0.8333, 0.5142], ["Si", 0.6667, 1.0, 0.5142], ["Si", 0.8333, 0.3333, 0.5142], ["Si", 0.0, 0.6667, 0.5142], ["Si", 0.0, 0.1667, 0.5142], ["C", 0.1667, 0.6667, 0.4997], ["C", 0.3333, 0.0, 0.4997], ["C", 0.1667, 0.1667, 0.4997], ["C", 0.3333, 0.5, 0.4997], ["C", 0.5, 0.8333, 0.4997], ["C", 0.5, 0.3333, 0.4997], ["C", 0.6667, 0.6667, 0.4997], ["C", 0.8333, 0.0, 0.4997], ["C", 0.6667, 0.1667, 0.4997], ["C", 0.8333, 0.5, 0.4997], ["C", 0.0, 0.8333, 0.4997], ["C", 0.0, 0.3333, 0.4997], ["Si", 0.1667, 0.6667, 0.4563], ["Si", 0.3333, 0.0, 0.4563], ["Si", 0.1667, 0.1667, 0.4563], ["Si", 0.3333, 0.5, 0.4563], ["Si", 0.5, 0.8333, 0.4563], ["Si", 0.5, 0.3333, 0.4563], ["Si", 0.6667, 0.6667, 0.4563], ["Si", 0.8333, 0.0, 0.4563], ["Si", 0.6667, 0.1667, 0.4563], ["Si", 0.8333, 0.5, 0.4563], ["Si", 0.0, 0.8333, 0.4563], ["Si", 0.0, 0.3333, 0.4563], ["C", 1.0, 0.5, 0.442], ["C", 0.1667, 0.8333, 0.442], ["C", 0.0, 0.0, 0.442], ["C", 0.1667, 0.3333, 0.442], ["C", 0.3333, 0.6667, 0.442], ["C", 0.3333, 0.1667, 0.442], ["C", 0.5, 0.5, 0.442], ["C", 0.6667, 0.8333, 0.442], ["C", 0.5, 1.0, 0.442], ["C", 0.6667, 0.3333, 0.442], ["C", 0.8333, 0.6667, 0.442], ["C", 0.8333, 0.1667, 0.442], ["Si", 1.0, 0.5, 0.3985], ["Si", 0.1667, 0.8333, 0.3985], ["Si", 0.0, 0.0, 0.3985], ["Si", 0.1667, 0.3333, 0.3985], ["Si", 0.3333, 0.6667, 0.3985], ["Si", 0.3333, 0.1667, 0.3985], ["Si", 0.5, 0.5, 0.3985], ["Si", 0.6667, 0.8333, 0.3985], ["Si", 0.5, 1.0, 0.3985], ["Si", 0.6667, 0.3333, 0.3985], ["Si", 0.8333, 0.6667, 0.3985], ["Si", 0.8333, 0.1667, 0.3985], ["C", 0.1667, 0.6667, 0.384], ["C", 0.3333, 0.0, 0.384], ["C", 0.1667, 0.1667, 0.384], ["C", 0.3333, 0.5, 0.384], ["C", 0.5, 0.8333, 0.384], ["C", 0.5, 0.3333, 0.384], ["C", 0.6667, 0.6667, 0.384], ["C", 0.8333, 0.0, 0.384], ["C", 0.6667, 0.1667, 0.384], ["C", 0.8333, 0.5, 0.384], ["C", 0.0, 0.8333, 0.384], ["C", 0.0, 0.3333, 0.384], ["H", 0.1667, 0.6667, 0.3594], ["H", 0.3333, 0.0, 0.3594], ["H", 0.1667, 0.1667, 0.3594], ["H", 0.3333, 0.5, 0.3594], ["H", 0.5, 0.8333, 0.3594], ["H", 0.5, 0.3333, 0.3594], ["H", 0.6667, 0.6667, 0.3594], ["H", 0.8333, 0.0, 0.3594], ["H", 0.6667, 0.1667, 0.3594], ["H", 0.8333, 0.5, 0.3594], ["H", 0.0, 0.8333, 0.3594], ["H", 0.0, 0.3333, 0.3594], ["Si", 0.0064, 0.5091, 0.0004], ["Si", 0.1693, 0.8403, 0.0005], ["Si", 0.9982, 0.0054, 0.0005], ["Si", 0.1664, 0.3342, 0.0006], ["Si", 0.34, 0.6805, 0.0014], ["Si", 0.3346, 0.1682, 0.9976], ["Si", 0.5042, 0.5043, 0.9997], ["Si", 0.6719, 0.8433, 0.9978], ["Si", 0.5032, 0.0102, 0.9984], ["Si", 0.6731, 0.3378, 0.9997], ["Si", 0.8332, 0.6696, 0.0005], ["Si", 0.8359, 0.1718, 0.0006], ["C", 0.1708, 0.6739, 0.0147], ["C", 0.3353, 0.0058, 0.014], ["C", 0.1697, 0.1696, 0.0138], ["C", 0.3348, 0.5056, 0.013], ["C", 0.5059, 0.8433, 0.0141], ["C", 0.5016, 0.335, 0.0131], ["C", 0.6682, 0.6725, 0.0138], ["C", 0.8349, 0.0054, 0.015], ["C", 0.6696, 0.1715, 0.0146], ["C", 0.8377, 0.5057, 0.0148], ["C", 0.9999, 0.8377, 0.014], ["C", 0.0037, 0.3395, 0.0145], ["Si", 0.1674, 0.6679, 0.0582], ["Si", 0.3341, 0.0016, 0.0576], ["Si", 0.1675, 0.1669, 0.0577], ["Si", 0.3336, 0.501, 0.0576], ["Si", 0.5015, 0.8356, 0.0576], ["Si", 0.5, 0.3329, 0.0573], ["Si", 0.6669, 0.6679, 0.0575], ["Si", 0.833, 0.0004, 0.058], ["Si", 0.6669, 0.1672, 0.0577], ["Si", 0.8339, 0.5008, 0.058], ["Si", 0.9997, 0.834, 0.0578], ["Si", 0.0004, 0.3343, 0.058], ["C", 0.1667, 0.5, 0.0722], ["C", 0.3333, 0.8333, 0.0722], ["C", 0.1667, 1.0, 0.0722], ["C", 0.3333, 0.3333, 0.0722], ["C", 0.5, 0.6667, 0.0722], ["C", 0.5, 0.1667, 0.0722], ["C", 0.6667, 0.5, 0.0722], ["C", 0.8333, 0.8333, 0.0722], ["C", 0.6667, 1.0, 0.0722], ["C", 0.8333, 0.3333, 0.0722], ["C", 0.0, 0.6667, 0.0722], ["C", 0.0, 0.1667, 0.0722], ["Si", 0.1667, 0.5, 0.1158], ["Si", 0.3333, 0.8333, 0.1158], ["Si", 0.1667, 1.0, 0.1158], ["Si", 0.3333, 0.3333, 0.1158], ["Si", 0.5, 0.6667, 0.1158], ["Si", 0.5, 0.1667, 0.1158], ["Si", 0.6667, 0.5, 0.1158], ["Si", 0.8333, 0.8333, 0.1158], ["Si", 0.6667, 1.0, 0.1158], ["Si", 0.8333, 0.3333, 0.1158], ["Si", 0.0, 0.6667, 0.1158], ["Si", 0.0, 0.1667, 0.1158], ["C", 0.1667, 0.6667, 0.1303], ["C", 0.3333, 0.0, 0.1303], ["C", 0.1667, 0.1667, 0.1303], ["C", 0.3333, 0.5, 0.1303], ["C", 0.5, 0.8333, 0.1303], ["C", 0.5, 0.3333, 0.1303], ["C", 0.6667, 0.6667, 0.1303], ["C", 0.8333, 0.0, 0.1303], ["C", 0.6667, 0.1667, 0.1303], ["C", 0.8333, 0.5, 0.1303], ["C", 0.0, 0.8333, 0.1303], ["C", 0.0, 0.3333, 0.1303], ["Si", 0.1667, 0.6667, 0.1737], ["Si", 0.3333, 0.0, 0.1737], ["Si", 0.1667, 0.1667, 0.1737], ["Si", 0.3333, 0.5, 0.1737], ["Si", 0.5, 0.8333, 0.1737], ["Si", 0.5, 0.3333, 0.1737], ["Si", 0.6667, 0.6667, 0.1737], ["Si", 0.8333, 0.0, 0.1737], ["Si", 0.6667, 0.1667, 0.1737], ["Si", 0.8333, 0.5, 0.1737], ["Si", 0.0, 0.8333, 0.1737], ["Si", 0.0, 0.3333, 0.1737], ["C", 1.0, 0.5, 0.188], ["C", 0.1667, 0.8333, 0.188], ["C", 0.0, 0.0, 0.188], ["C", 0.1667, 0.3333, 0.188], ["C", 0.3333, 0.6667, 0.188], ["C", 0.3333, 0.1667, 0.188], ["C", 0.5, 0.5, 0.188], ["C", 0.6667, 0.8333, 0.188], ["C", 0.5, 1.0, 0.188], ["C", 0.6667, 0.3333, 0.188], ["C", 0.8333, 0.6667, 0.188], ["C", 0.8333, 0.1667, 0.188], ["Si", 1.0, 0.5, 0.2315], ["Si", 0.1667, 0.8333, 0.2315], ["Si", 0.0, 0.0, 0.2315], ["Si", 0.1667, 0.3333, 0.2315], ["Si", 0.3333, 0.6667, 0.2315], ["Si", 0.3333, 0.1667, 0.2315], ["Si", 0.5, 0.5, 0.2315], ["Si", 0.6667, 0.8333, 0.2315], ["Si", 0.5, 1.0, 0.2315], ["Si", 0.6667, 0.3333, 0.2315], ["Si", 0.8333, 0.6667, 0.2315], ["Si", 0.8333, 0.1667, 0.2315], ["C", 0.1667, 0.6667, 0.246], ["C", 0.3333, 0.0, 0.246], ["C", 0.1667, 0.1667, 0.246], ["C", 0.3333, 0.5, 0.246], ["C", 0.5, 0.8333, 0.246], ["C", 0.5, 0.3333, 0.246], ["C", 0.6667, 0.6667, 0.246], ["C", 0.8333, 0.0, 0.246], ["C", 0.6667, 0.1667, 0.246], ["C", 0.8333, 0.5, 0.246], ["C", 0.0, 0.8333, 0.246], ["C", 0.0, 0.3333, 0.246], ["H", 0.1667, 0.6667, 0.2706], ["H", 0.3333, 0.0, 0.2706], ["H", 0.1667, 0.1667, 0.2706], ["H", 0.3333, 0.5, 0.2706], ["H", 0.5, 0.8333, 0.2706], ["H", 0.5, 0.3333, 0.2706], ["H", 0.6667, 0.6667, 0.2706], ["H", 0.8333, 0.0, 0.2706], ["H", 0.6667, 0.1667, 0.2706], ["H", 0.8333, 0.5, 0.2706], ["H", 0.0, 0.8333, 0.2706], ["H", 0.0, 0.3333, 0.2706], ["Hf", 0.2489, 0.4823, 0.8134], ["Hf", 0.5686, 0.525, 0.8212], ["O", 0.6404, 0.3115, 0.6675], ["O", 0.859, 0.5293, 0.9094], ["N", 0.6812, 0.8624, 0.9587], ["N", 0.5124, 0.3284, 0.8417], ["O", 0.4669, 0.9983, 0.9006], ["O", 0.3329, 0.6746, 0.6676], ["Hf", 0.9713, 0.6282, 0.6987], ["O", 0.792, 0.4587, 0.7252], ["N", 0.19, 0.6083, 0.8404], ["Hf", 0.1431, 0.1419, 0.9289], ["O", 0.0681, 0.4454, 0.8924], ["Hf", 0.4641, 0.6432, 0.7518], ["N", 0.9825, 0.8939, 0.9126], ["N", 0.1219, 0.3174, 0.7808], ["Hf", 0.406, 0.3399, 0.8807], ["O", 0.7742, 0.2266, 0.8985], ["O", 0.1722, 0.329, 0.9617], ["O", 0.6427, 0.6478, 0.7321], ["N", 0.5024, 0.5026, 0.96], ["O", 0.8804, 0.9465, 0.7906], ["Hf", 0.5814, 0.7246, 0.8736], ["Hf", 0.6626, 0.2897, 0.8702], ["O", 0.2652, 0.3846, 0.905], ["O", 0.9607, 0.7213, 0.8502], ["N", 0.4982, 0.0197, 0.9593], ["Al", 0.5352, 0.9626, 0.7608], ["N", 0.1496, 0.8154, 0.6713], ["O", 0.5044, 0.8504, 0.726], ["Al", 0.2554, 0.5243, 0.877], ["O", 0.1316, 0.3078, 0.8454], ["O", 0.6579, 0.1525, 0.7236], ["O", 0.3235, 0.1571, 0.9583], ["N", 0.9711, 0.8049, 0.7205], ["O", 0.7485, 0.5889, 0.7911], ["O", 0.0673, 0.7703, 0.7908], ["N", 0.4043, 0.5273, 0.8495], ["Hf", 0.5185, 0.8706, 0.9344], ["Hf", 0.2382, 0.7799, 0.8061], ["Al", 0.9955, 0.174, 0.6976], ["O", 0.8225, 0.6656, 0.6686], ["N", 0.2578, 0.1271, 0.8929], ["Hf", 0.1457, 0.9821, 0.7024], ["O", 0.6684, 0.8355, 0.6677], ["Al", 0.8389, 0.9418, 0.9298], ["O", 0.5367, 0.8113, 0.7823], ["O", 0.3291, 0.1713, 0.6688], ["O", 0.1362, 0.6282, 0.7228], ["N", 0.85, 0.3927, 0.8451], ["Hf", 0.6651, 0.9987, 0.6933], ["Hf", 0.6449, 0.4633, 0.7543], ["O", 0.8394, 0.1546, 0.6683], ["Hf", 0.3222, 0.3667, 0.6933], ["Hf", 0.9414, 0.2384, 0.8727], ["O", 0.1365, 0.7569, 0.896], ["Hf", 0.0102, 0.7368, 0.9326], ["N", 0.5422, 0.2974, 0.9077], ["O", 0.5285, 0.8576, 0.8474], ["N", 0.3277, 0.9925, 0.7193], ["O", 0.489, 0.494, 0.6667], ["Hf", 0.0102, 0.5781, 0.8667], ["O", 0.3894, 0.6671, 0.9037], ["O", 0.2532, 0.6145, 0.7769], ["Al", 0.4495, 0.1214, 0.9311], ["O", 0.6879, 0.8943, 0.9019], ["Hf", 0.0388, 0.1387, 0.8117], ["O", 0.6064, 0.287, 0.7831], ["Hf", 0.2681, 0.2855, 0.7582], ["O", 0.8494, 0.1896, 0.9632], ["N", 0.1573, 0.1757, 0.7186], ["O", 0.91, 0.3859, 0.7704], ["O", 0.0392, 0.9837, 0.8383], ["O", 0.9921, 0.0178, 0.9628], ["Al", 0.8267, 0.3117, 0.7342], ["N", 0.2964, 0.9457, 0.8402], ["O", 0.0137, 0.5184, 0.9621], ["O", 0.1627, 0.8381, 0.9631], ["O", 0.1432, 0.3127, 0.6673], ["N", 0.8533, 0.1313, 0.831], ["Hf", 0.3095, 0.8063, 0.6982], ["N", 0.6912, 0.3471, 0.9605], ["Hf", 0.6969, 0.9254, 0.8137], ["Hf", 0.4157, 0.134, 0.8118], ["O", 0.4664, 0.3271, 0.726], ["O", 0.9938, 0.9969, 0.6689], ["O", 0.3523, 0.6944, 0.9625], ["O", 0.8362, 0.9993, 0.7152], ["O", 0.5852, 0.1257, 0.8396], ["Hf", 0.6587, 0.4919, 0.9333], ["N", 0.4948, 0.9961, 0.6702], ["O", 0.3977, 0.966, 0.7828], ["O", 0.6963, 0.0784, 0.7806], ["O", 0.5869, 0.5588, 0.896], ["N", 0.4477, 0.4829, 0.7821], ["Hf", 0.1238, 0.9279, 0.8735], ["O", 0.9822, 0.3155, 0.7202], ["N", 0.2979, 0.4794, 0.7282], ["O", 0.8284, 0.6612, 0.9619], ["N", 0.7033, 0.7449, 0.8347], ["Al", 0.4537, 0.9609, 0.8611], ["Hf", 0.4927, 0.1696, 0.6983], ["Hf", 0.3373, 0.5134, 0.9428], ["O", 0.9639, 0.1315, 0.9087], ["Hf", 0.7996, 0.7972, 0.7022], ["O", 0.9774, 0.4983, 0.6665], ["Hf", 0.9073, 0.7855, 0.8113], ["Hf", 0.7847, 0.269, 0.8046], ["O", 0.2516, 0.1528, 0.794], ["Hf", 0.8559, 0.3464, 0.9384], ["Al", 0.1235, 0.4681, 0.7459]]}, "structure_after_r2scan": {"lattice_angstrom": [[9.228, 5.328, 0.0], [-9.228, 5.328, 0.0], [0.0, 0.0, 43.499]], "sites_fractional": [["Si", 0.9957, 0.4972, 0.6295], ["Si", 0.1624, 0.8259, 0.6314], ["Si", 0.9981, 0.9962, 0.6304], ["Si", 0.1615, 0.3291, 0.629], ["Si", 0.3313, 0.664, 0.6301], ["Si", 0.3327, 0.1648, 0.6294], ["Si", 0.4982, 0.4974, 0.6291], ["Si", 0.6646, 0.83, 0.6295], ["Si", 0.499, 0.9965, 0.6306], ["Si", 0.6628, 0.3292, 0.6303], ["Si", 0.8295, 0.6627, 0.6302], ["Si", 0.8343, 0.1644, 0.63], ["C", 0.1644, 0.6629, 0.6154], ["C", 0.3308, 0.9964, 0.6166], ["C", 0.1647, 0.1633, 0.6158], ["C", 0.3299, 0.4964, 0.6157], ["C", 0.499, 0.8307, 0.6156], ["C", 0.4978, 0.3306, 0.6151], ["C", 0.665, 0.6646, 0.6157], ["C", 0.8324, 0.9973, 0.6157], ["C", 0.6668, 0.1639, 0.6161], ["C", 0.8288, 0.4971, 0.6156], ["C", 0.9975, 0.8299, 0.6163], ["C", 0.9973, 0.331, 0.6155], ["Si", 0.1663, 0.6662, 0.5723], ["Si", 0.3327, 0.9991, 0.5726], ["Si", 0.1664, 0.1658, 0.5721], ["Si", 0.3324, 0.4993, 0.5722], ["Si", 0.4999, 0.8331, 0.5723], ["Si", 0.4996, 0.3327, 0.572], ["Si", 0.6665, 0.6664, 0.5721], ["Si", 0.8331, 0.9994, 0.5722], ["Si", 0.6668, 0.1661, 0.5725], ["Si", 0.8322, 0.4996, 0.5723], ["Si", 0.9997, 0.8326, 0.5726], ["Si", 0.9994, 0.333, 0.572], ["C", 0.1667, 0.5, 0.5578], ["C", 0.3333, 0.8333, 0.5578], ["C", 0.1667, 1.0, 0.5578], ["C", 0.3333, 0.3333, 0.5578], ["C", 0.5, 0.6667, 0.5578], ["C", 0.5, 0.1667, 0.5578], ["C", 0.6667, 0.5, 0.5578], ["C", 0.8333, 0.8333, 0.5578], ["C", 0.6667, 1.0, 0.5578], ["C", 0.8333, 0.3333, 0.5578], ["C", 0.0, 0.6667, 0.5578], ["C", 0.0, 0.1667, 0.5578], ["Si", 0.1667, 0.5, 0.5142], ["Si", 0.3333, 0.8333, 0.5142], ["Si", 0.1667, 1.0, 0.5142], ["Si", 0.3333, 0.3333, 0.5142], ["Si", 0.5, 0.6667, 0.5142], ["Si", 0.5, 0.1667, 0.5142], ["Si", 0.6667, 0.5, 0.5142], ["Si", 0.8333, 0.8333, 0.5142], ["Si", 0.6667, 1.0, 0.5142], ["Si", 0.8333, 0.3333, 0.5142], ["Si", 0.0, 0.6667, 0.5142], ["Si", 0.0, 0.1667, 0.5142], ["C", 0.1667, 0.6667, 0.4997], ["C", 0.3333, 0.0, 0.4997], ["C", 0.1667, 0.1667, 0.4997], ["C", 0.3333, 0.5, 0.4997], ["C", 0.5, 0.8333, 0.4997], ["C", 0.5, 0.3333, 0.4997], ["C", 0.6667, 0.6667, 0.4997], ["C", 0.8333, 0.0, 0.4997], ["C", 0.6667, 0.1667, 0.4997], ["C", 0.8333, 0.5, 0.4997], ["C", 0.0, 0.8333, 0.4997], ["C", 0.0, 0.3333, 0.4997], ["Si", 0.1667, 0.6667, 0.4563], ["Si", 0.3333, 0.0, 0.4563], ["Si", 0.1667, 0.1667, 0.4563], ["Si", 0.3333, 0.5, 0.4563], ["Si", 0.5, 0.8333, 0.4563], ["Si", 0.5, 0.3333, 0.4563], ["Si", 0.6667, 0.6667, 0.4563], ["Si", 0.8333, 0.0, 0.4563], ["Si", 0.6667, 0.1667, 0.4563], ["Si", 0.8333, 0.5, 0.4563], ["Si", 0.0, 0.8333, 0.4563], ["Si", 0.0, 0.3333, 0.4563], ["C", 1.0, 0.5, 0.442], ["C", 0.1667, 0.8333, 0.442], ["C", 0.0, 0.0, 0.442], ["C", 0.1667, 0.3333, 0.442], ["C", 0.3333, 0.6667, 0.442], ["C", 0.3333, 0.1667, 0.442], ["C", 0.5, 0.5, 0.442], ["C", 0.6667, 0.8333, 0.442], ["C", 0.5, 1.0, 0.442], ["C", 0.6667, 0.3333, 0.442], ["C", 0.8333, 0.6667, 0.442], ["C", 0.8333, 0.1667, 0.442], ["Si", 1.0, 0.5, 0.3985], ["Si", 0.1667, 0.8333, 0.3985], ["Si", 0.0, 0.0, 0.3985], ["Si", 0.1667, 0.3333, 0.3985], ["Si", 0.3333, 0.6667, 0.3985], ["Si", 0.3333, 0.1667, 0.3985], ["Si", 0.5, 0.5, 0.3985], ["Si", 0.6667, 0.8333, 0.3985], ["Si", 0.5, 1.0, 0.3985], ["Si", 0.6667, 0.3333, 0.3985], ["Si", 0.8333, 0.6667, 0.3985], ["Si", 0.8333, 0.1667, 0.3985], ["C", 0.1667, 0.6667, 0.384], ["C", 0.3333, 0.0, 0.384], ["C", 0.1667, 0.1667, 0.384], ["C", 0.3333, 0.5, 0.384], ["C", 0.5, 0.8333, 0.384], ["C", 0.5, 0.3333, 0.384], ["C", 0.6667, 0.6667, 0.384], ["C", 0.8333, 0.0, 0.384], ["C", 0.6667, 0.1667, 0.384], ["C", 0.8333, 0.5, 0.384], ["C", 0.0, 0.8333, 0.384], ["C", 0.0, 0.3333, 0.384], ["H", 0.1667, 0.6667, 0.3594], ["H", 0.3333, 0.0, 0.3594], ["H", 0.1667, 0.1667, 0.3594], ["H", 0.3333, 0.5, 0.3594], ["H", 0.5, 0.8333, 0.3594], ["H", 0.5, 0.3333, 0.3594], ["H", 0.6667, 0.6667, 0.3594], ["H", 0.8333, 0.0, 0.3594], ["H", 0.6667, 0.1667, 0.3594], ["H", 0.8333, 0.5, 0.3594], ["H", 0.0, 0.8333, 0.3594], ["H", 0.0, 0.3333, 0.3594], ["Si", 0.0053, 0.5057, 0.0008], ["Si", 0.1682, 0.8371, 0.0007], ["Si", 0.9973, 0.0016, 0.0009], ["Si", 0.1648, 0.3309, 0.001], ["Si", 0.3389, 0.6758, 0.001], ["Si", 0.3329, 0.1658, 0.9986], ["Si", 0.5037, 0.5009, 0.9996], ["Si", 0.671, 0.8406, 0.998], ["Si", 0.4997, 0.0061, 0.9973], ["Si", 0.6732, 0.335, 0.0], ["Si", 0.8323, 0.6663, 0.0007], ["Si", 0.8355, 0.1686, 0.0013], ["C", 0.1708, 0.6712, 0.0147], ["C", 0.3342, 0.0029, 0.0141], ["C", 0.1679, 0.1668, 0.0142], ["C", 0.3342, 0.5024, 0.0132], ["C", 0.504, 0.8401, 0.0137], ["C", 0.5014, 0.3327, 0.0133], ["C", 0.6675, 0.6699, 0.0137], ["C", 0.8342, 0.0023, 0.0153], ["C", 0.6674, 0.1669, 0.0144], ["C", 0.8373, 0.5034, 0.0152], ["C", 0.9992, 0.8347, 0.0142], ["C", 0.0028, 0.337, 0.015], ["Si", 0.1674, 0.6674, 0.0581], ["Si", 0.334, 0.0009, 0.0575], ["Si", 0.167, 0.1663, 0.0578], ["Si", 0.3335, 0.5005, 0.0576], ["Si", 0.5012, 0.8353, 0.0573], ["Si", 0.5001, 0.3326, 0.0573], ["Si", 0.6667, 0.6674, 0.0574], ["Si", 0.8328, 0.9998, 0.0581], ["Si", 0.666, 0.166, 0.0576], ["Si", 0.8339, 0.5004, 0.0581], ["Si", 0.9995, 0.8333, 0.0578], ["Si", 0.0004, 0.334, 0.0581], ["C", 0.1667, 0.5, 0.0722], ["C", 0.3333, 0.8333, 0.0722], ["C", 0.1667, 1.0, 0.0722], ["C", 0.3333, 0.3333, 0.0722], ["C", 0.5, 0.6667, 0.0722], ["C", 0.5, 0.1667, 0.0722], ["C", 0.6667, 0.5, 0.0722], ["C", 0.8333, 0.8333, 0.0722], ["C", 0.6667, 1.0, 0.0722], ["C", 0.8333, 0.3333, 0.0722], ["C", 0.0, 0.6667, 0.0722], ["C", 0.0, 0.1667, 0.0722], ["Si", 0.1667, 0.5, 0.1158], ["Si", 0.3333, 0.8333, 0.1158], ["Si", 0.1667, 1.0, 0.1158], ["Si", 0.3333, 0.3333, 0.1158], ["Si", 0.5, 0.6667, 0.1158], ["Si", 0.5, 0.1667, 0.1158], ["Si", 0.6667, 0.5, 0.1158], ["Si", 0.8333, 0.8333, 0.1158], ["Si", 0.6667, 1.0, 0.1158], ["Si", 0.8333, 0.3333, 0.1158], ["Si", 0.0, 0.6667, 0.1158], ["Si", 0.0, 0.1667, 0.1158], ["C", 0.1667, 0.6667, 0.1303], ["C", 0.3333, 0.0, 0.1303], ["C", 0.1667, 0.1667, 0.1303], ["C", 0.3333, 0.5, 0.1303], ["C", 0.5, 0.8333, 0.1303], ["C", 0.5, 0.3333, 0.1303], ["C", 0.6667, 0.6667, 0.1303], ["C", 0.8333, 0.0, 0.1303], ["C", 0.6667, 0.1667, 0.1303], ["C", 0.8333, 0.5, 0.1303], ["C", 0.0, 0.8333, 0.1303], ["C", 0.0, 0.3333, 0.1303], ["Si", 0.1667, 0.6667, 0.1737], ["Si", 0.3333, 0.0, 0.1737], ["Si", 0.1667, 0.1667, 0.1737], ["Si", 0.3333, 0.5, 0.1737], ["Si", 0.5, 0.8333, 0.1737], ["Si", 0.5, 0.3333, 0.1737], ["Si", 0.6667, 0.6667, 0.1737], ["Si", 0.8333, 0.0, 0.1737], ["Si", 0.6667, 0.1667, 0.1737], ["Si", 0.8333, 0.5, 0.1737], ["Si", 0.0, 0.8333, 0.1737], ["Si", 0.0, 0.3333, 0.1737], ["C", 1.0, 0.5, 0.188], ["C", 0.1667, 0.8333, 0.188], ["C", 0.0, 0.0, 0.188], ["C", 0.1667, 0.3333, 0.188], ["C", 0.3333, 0.6667, 0.188], ["C", 0.3333, 0.1667, 0.188], ["C", 0.5, 0.5, 0.188], ["C", 0.6667, 0.8333, 0.188], ["C", 0.5, 1.0, 0.188], ["C", 0.6667, 0.3333, 0.188], ["C", 0.8333, 0.6667, 0.188], ["C", 0.8333, 0.1667, 0.188], ["Si", 1.0, 0.5, 0.2315], ["Si", 0.1667, 0.8333, 0.2315], ["Si", 0.0, 0.0, 0.2315], ["Si", 0.1667, 0.3333, 0.2315], ["Si", 0.3333, 0.6667, 0.2315], ["Si", 0.3333, 0.1667, 0.2315], ["Si", 0.5, 0.5, 0.2315], ["Si", 0.6667, 0.8333, 0.2315], ["Si", 0.5, 1.0, 0.2315], ["Si", 0.6667, 0.3333, 0.2315], ["Si", 0.8333, 0.6667, 0.2315], ["Si", 0.8333, 0.1667, 0.2315], ["C", 0.1667, 0.6667, 0.246], ["C", 0.3333, 0.0, 0.246], ["C", 0.1667, 0.1667, 0.246], ["C", 0.3333, 0.5, 0.246], ["C", 0.5, 0.8333, 0.246], ["C", 0.5, 0.3333, 0.246], ["C", 0.6667, 0.6667, 0.246], ["C", 0.8333, 0.0, 0.246], ["C", 0.6667, 0.1667, 0.246], ["C", 0.8333, 0.5, 0.246], ["C", 0.0, 0.8333, 0.246], ["C", 0.0, 0.3333, 0.246], ["H", 0.1667, 0.6667, 0.2706], ["H", 0.3333, 0.0, 0.2706], ["H", 0.1667, 0.1667, 0.2706], ["H", 0.3333, 0.5, 0.2706], ["H", 0.5, 0.8333, 0.2706], ["H", 0.5, 0.3333, 0.2706], ["H", 0.6667, 0.6667, 0.2706], ["H", 0.8333, 0.0, 0.2706], ["H", 0.6667, 0.1667, 0.2706], ["H", 0.8333, 0.5, 0.2706], ["H", 0.0, 0.8333, 0.2706], ["H", 0.0, 0.3333, 0.2706], ["Hf", 0.2402, 0.4596, 0.8132], ["Hf", 0.5587, 0.494, 0.8222], ["O", 0.6444, 0.3141, 0.6673], ["O", 0.8584, 0.5157, 0.9109], ["N", 0.6789, 0.8585, 0.9587], ["N", 0.496, 0.2916, 0.843], ["O", 0.478, 0.9968, 0.8967], ["O", 0.336, 0.6726, 0.6673], ["Hf", 0.9759, 0.6268, 0.6982], ["O", 0.8053, 0.4607, 0.7261], ["N", 0.1749, 0.5799, 0.8407], ["Hf", 0.1397, 0.1319, 0.9301], ["O", 0.062, 0.4245, 0.8935], ["Hf", 0.4741, 0.6269, 0.7522], ["N", 0.9739, 0.8708, 0.9131], ["N", 0.1206, 0.2943, 0.7819], ["Hf", 0.4017, 0.317, 0.8818], ["O", 0.7704, 0.202, 0.9015], ["O", 0.17, 0.3244, 0.9624], ["O", 0.653, 0.639, 0.7334], ["N", 0.5017, 0.4961, 0.9598], ["O", 0.8709, 0.9226, 0.7918], ["Hf", 0.5745, 0.7007, 0.8738], ["Hf", 0.6365, 0.2324, 0.8733], ["O", 0.2568, 0.3561, 0.9062], ["O", 0.9513, 0.6973, 0.8513], ["N", 0.4875, 0.0082, 0.9577], ["Al", 0.5198, 0.9295, 0.7632], ["N", 0.1551, 0.8145, 0.6711], ["O", 0.5093, 0.8438, 0.7266], ["Al", 0.2451, 0.5018, 0.8763], ["O", 0.1222, 0.2828, 0.8459], ["O", 0.6715, 0.1611, 0.7216], ["O", 0.3182, 0.1526, 0.9598], ["N", 0.9768, 0.8042, 0.7201], ["O", 0.7431, 0.5631, 0.7932], ["O", 0.05, 0.7418, 0.7905], ["N", 0.395, 0.4996, 0.8497], ["Hf", 0.5183, 0.8629, 0.934], ["Hf", 0.219, 0.75, 0.8059], ["Al", 0.0021, 0.1737, 0.6968], ["O", 0.8275, 0.6648, 0.6687], ["N", 0.263, 0.098, 0.8982], ["Hf", 0.1513, 0.981, 0.7016], ["O", 0.6735, 0.8358, 0.6681], ["Al", 0.8361, 0.9249, 0.9291], ["O", 0.5243, 0.7828, 0.7838], ["O", 0.3347, 0.1698, 0.6684], ["O", 0.1464, 0.6319, 0.7217], ["N", 0.8295, 0.3553, 0.849], ["Hf", 0.6728, 0.9994, 0.6947], ["Hf", 0.6496, 0.4454, 0.7553], ["O", 0.8452, 0.1548, 0.6686], ["Hf", 0.3303, 0.3623, 0.693], ["Hf", 0.9326, 0.2177, 0.8727], ["O", 0.131, 0.7367, 0.8965], ["Hf", 0.009, 0.7181, 0.9337], ["N", 0.5408, 0.2816, 0.9092], ["O", 0.5162, 0.8263, 0.8474], ["N", 0.3331, 0.9925, 0.719], ["O", 0.4925, 0.4941, 0.6664], ["Hf", 0.9928, 0.5496, 0.8678], ["O", 0.3799, 0.6441, 0.903], ["O", 0.2424, 0.5929, 0.7766], ["Al", 0.4225, 0.1013, 0.9293], ["O", 0.6831, 0.8725, 0.9014], ["Hf", 0.0305, 0.1159, 0.8118], ["O", 0.5866, 0.2631, 0.7832], ["Hf", 0.2659, 0.267, 0.7585], ["O", 0.8517, 0.1846, 0.9641], ["N", 0.1608, 0.173, 0.7179], ["O", 0.8842, 0.3594, 0.7732], ["O", 0.0351, 0.9643, 0.8393], ["O", 0.9894, 0.0085, 0.9632], ["Al", 0.8364, 0.3115, 0.7349], ["N", 0.2808, 0.9168, 0.84], ["O", 0.0133, 0.5133, 0.9625], ["O", 0.1611, 0.833, 0.9634], ["O", 0.1504, 0.3135, 0.6674], ["N", 0.8434, 0.1069, 0.8314], ["Hf", 0.3186, 0.8091, 0.6971], ["N", 0.6956, 0.343, 0.9612], ["Hf", 0.6884, 0.9012, 0.8144], ["Hf", 0.401, 0.1061, 0.8111], ["O", 0.4724, 0.3228, 0.7255], ["O", 0.999, 0.999, 0.6687], ["O", 0.3531, 0.6845, 0.9621], ["O", 0.8442, 0.9989, 0.7153], ["O", 0.5703, 0.0904, 0.8369], ["Hf", 0.6578, 0.4798, 0.9338], ["N", 0.5025, 0.9945, 0.6704], ["O", 0.3793, 0.9332, 0.7827], ["O", 0.681, 0.051, 0.7811], ["O", 0.5781, 0.5342, 0.8958], ["N", 0.4449, 0.4624, 0.7824], ["Hf", 0.1158, 0.9054, 0.8749], ["O", 0.9946, 0.3216, 0.7207], ["N", 0.3075, 0.4748, 0.7278], ["O", 0.8261, 0.6546, 0.9623], ["N", 0.6933, 0.7181, 0.835], ["Al", 0.4387, 0.9284, 0.8589], ["Hf", 0.5015, 0.1697, 0.6979], ["Hf", 0.335, 0.5019, 0.942], ["O", 0.9593, 0.1107, 0.9084], ["Hf", 0.8032, 0.7938, 0.7028], ["O", 0.982, 0.4961, 0.6665], ["Hf", 0.897, 0.7625, 0.8128], ["Hf", 0.7648, 0.2385, 0.8066], ["O", 0.2391, 0.1239, 0.7926], ["Hf", 0.8561, 0.3369, 0.9387], ["Al", 0.1449, 0.4789, 0.7413]]}, "definitions": "The barrier for holes is the channel's valence edge less the insulator's, and that for electrons is the insulator's conduction edge less the channel's. By our own rule, the glass's valence edge passes over one filled level for every 20 anions, which in oxides usually puts it 0.2 to 0.7 eV under the highest, and with nitrogen can put it further. Its conduction edge passes over up to as many empty levels that are spread over fewer than ten atoms.", "run_times": ["r²SCAN and HSE06 on the channel's crystal (8 atoms): 8 s on 16 vCPUs (Intel Xeon).", "melt, quench and vibrations of the glass with PET-MAD, 6 runs (106 atoms): 945 to 2,847 s each on 4 vCPUs (AMD EPYC, Intel Xeon).", "r²SCAN relaxation of the glass in the DFT code, 6 runs (106 atoms): 215 to 670 s each on 16 vCPUs (AMD EPYC, Intel Xeon).", "levels of the glass in the DFT code, once with HSE06 and twice with dielectric-dependent PBE0, 6 runs (106 atoms): 436 to 1,176 s each on 16 vCPUs (AMD EPYC, Intel Xeon).", "melt and quench of the insulator on the channel with PET-MAD, 10 runs (279 atoms): 593 to 1,929 s each on 16 vCPUs (AMD EPYC, Intel Xeon).", "r²SCAN relaxation of the stack in the DFT code, 10 runs (375 atoms): 245 to 558 s each on 16 vCPUs (AMD EPYC, Intel Xeon)."]}